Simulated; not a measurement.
{"formula": "AuScS2", "space_group": "R-3m", "property": "orbital make-up of the electronic states", "method": {"name": "r²SCAN, with Löwdin's projections of the states", "program": "our DFT code", "known_error": "In our tests on 61 crystals, our DFT code and VASP agreed within 0.05 eV on a centre and 1 point on a share nine times in ten, but another choice of orbitals often changes a share by 10 to 60% of itself, and typically moves a centre by 0.1 eV, or by 0.3 for an early metal's d and 0.7 for a metal's p."}, "notes": ["Our DFT code projects the states on free atoms' orbitals, made orthogonal by Löwdin's method, and our own script averages over energy, so counts and shares are approximate.", "A shell's centre is the mean energy of the middle 80% of its filled states, over all its element's atoms, and its marks are the means around their 10% and 90% points. Its count includes its share of the bonds, so a formally empty shell has one too.", "Energies are from the valence-band top, and states are counted down to −12 eV, or −17 for Sc 3d and S 3p. A shell may have gaps between its marks, so its centre is a mean and needn't be a level. Weight in a distant band can pull a mark far out, and the centre too.", "The shares of the highest filled and the lowest empty state are means over any states that are degenerate with them. Those within 0.3 eV can differ, since a flatter band nearby can outweigh that state.", "The rest of the states lies in shells that aren't named, such as most elements' outer s, or in no orbital, as between the atoms. Most metals' empty p shells aren't projected on, so their neighbours' counts and shares take in part of that weight.", "The d shell of Sc is wide enough to take in part of the neighbours' states, so its weight in the filled states can be too high.", "These states are calculated without spin–orbit coupling, which would split Au 5d.", "The remaining notes are on the crystal's structure and ground state.", "The gap in r²SCAN is typically 20 to 30% too narrow, by our tests.", "With spin–orbit coupling a gap in r²SCAN is usually too narrow, so it needn't be nearer the real one than the gap without."], "structure": {"cell": {"a": 3.793, "c": 21.913}, "sites": [["Au", "3a", 0, 0, 0], ["Sc", "3b", 0, 0, 0.5], ["S", "6c", 0, 0, 0.1044]], "relaxed_in": "r²SCAN", "starting_structure": "a calculated one, made by putting other elements into a structure from the Materials Project or the Crystallography Open Database and relaxing it with the learned potential PET-OMat"}, "values": {"filled_shells": {"Au 5d": {"electrons_per_atom": 9.6, "centre_eV": -2.76, "lower_mark_eV": -4.7, "upper_mark_eV": -1.3}, "Sc 3d": {"electrons_per_atom": 1.6, "centre_eV": null, "lower_mark_eV": null, "upper_mark_eV": -1.2}, "S 3p": {"electrons_per_atom": 4.8, "centre_eV": -2.97, "lower_mark_eV": -5.3, "upper_mark_eV": -1.1}}, "shares_within_0.3_eV_of_the_valence_band_top_percent": {"S 3p": 75, "Au 5d": 19, "Sc 3d": 4, "the rest": 2}, "shares_within_0.3_eV_of_the_conduction_band_bottom_percent": {"Sc 3d": 71, "S 3p": 5, "Au 5d": 1, "the rest": 22}, "shares_of_the_highest_filled_state_percent": {"S 3p": 80, "Au 5d": 19, "the rest": 1}, "shares_of_the_lowest_empty_state_percent": {"Sc 3d": 59, "Au 5d": 4, "S 3p": 2, "the rest": 35}}, "ground_state": {"method": "r²SCAN", "program": "our DFT code", "energy_above_hull_meV_per_atom": 24, "magnetic_order": "none"}, "notes_on_the_results": {"notes": ["Part of Sc 3d lies far down, among the s bands, which pull its lower mark down to −9.9 eV, and can pull its centre too, which comes out at −3.18 eV, so neither is given as a value."]}, "run_times": {"this_property": ["Our DFT code, r²SCAN single point with density of states (4 atoms, 8×8×8 k-mesh, 17×17×17 k-mesh for the density of states): 23 s on 4 vCPUs (AMD EPYC)."]}}